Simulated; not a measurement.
{"formula": "Cs2MnRhH6", "space_group": "P-3m1", "property": "phonon spectrum", "method": {"name": "harmonic phonons by finite displacements in r²SCAN", "program": "Our DFT code for the forces and phonopy 4.13 for the dynamical matrices, with our own scripts for the force constants, their interpolation and the sums", "known_error": "In our tests of r²SCAN, 11 of 136 crystals with a measured structure had an imaginary mode, and in 7 crystals whose lowest mode was at 20i to 73i cm⁻¹, VASP's lay within 9 cm⁻¹ of it. Those tests had phonopy's usual interpolation, and not this one, which hasn't been tested against measurement. It's least sure for the softest sound waves, which it can make too stiff or too soft, above all in layers, chains or molecules."}, "notes": ["The force constants are from frozen waves at 6 distinct wavevectors, on a superlattice that is at least 12 Å across. The softest waves were calculated again with more k-points.", "In its magnetic state the force constants repeat in a cell 2 times the primitive one, in which modes are counted.", "The electrons are smeared by 0.15 eV, which weakens any anomaly that comes from the Fermi surface.", "The modes are counted in a larger cell than the crystal's primitive one, and each wave holds several of the crystal's own. So Γ, the zone's boundary and a wave that doubles the cell are here the larger cell's, and no frequency counts as the crystal's value at one of those.", "The forces are those of its calculated ferrimagnetic order at 0 K.", "The k-points can move a metal's low modes far: in our tests a denser mesh raised one by half in one metal, and made a large imaginary one real in another.", "A negative frequency is an imaginary one.", "Wavevectors q are in the reciprocal axes of the conventional cell.", "The remaining notes are on the crystal's structure and ground state.", "r²SCAN can give a metal moments that are too large, or that the real one lacks, and can choose the wrong order."], "caution": "Some of these results are doubtful; see the notes after them.", "values": {"has_imaginary_modes": true, "most_imaginary_frequency_cm-1": -13, "most_imaginary_at": "q = (1/4, 0, 1/4), in the larger cell", "highest_frequency_cm-1": 1458, "dispersion_in_the_larger_cell_cm-1": {"(ζ, 0, 0)": {"ζ = 0": [0, 0, 0, 7, 37, 39, 39, 40, 46, 50, 56, 59, 60, 63, 64, 82, 85, 85, 88, 102, 103, 210, 212, 311, 369, 387, 541, 548, 570, 580, 605, 661, 663, 723, 729, 740, 743, 746, 760, 784, 788, 788, 806, 826, 850, 853, 858, 860, 1188, 1249, 1249, 1258, 1264, 1278, 1284, 1287, 1332, 1357, 1363, 1458], "ζ = 1/4*": [16, 20, 28, 36, 37, 39, 40, 42, 46, 52, 54, 58, 59, 60, 61, 82, 85, 85, 86, 103, 104, 211, 220, 312, 371, 386, 543, 549, 575, 583, 618, 661, 662, 723, 727, 740, 741, 750, 757, 783, 784, 794, 802, 832, 852, 857, 857, 860, 1195, 1240, 1253, 1257, 1278, 1283, 1290, 1293, 1318, 1362, 1369, 1433], "ζ = 1/2": [19, 26, 30, 34, 35, 37, 39, 45, 46, 50, 56, 58, 59, 59, 60, 80, 83, 86, 87, 103, 106, 207, 211, 311, 372, 386, 544, 556, 572, 585, 597, 661, 663, 717, 731, 748, 753, 753, 757, 783, 785, 787, 807, 836, 853, 855, 858, 859, 1189, 1231, 1258, 1265, 1271, 1274, 1288, 1306, 1330, 1360, 1374, 1402]}, "(ζ, ζ, 0)": {"ζ = 0": [0, 0, 0, 7, 37, 39, 39, 40, 46, 50, 56, 59, 60, 63, 64, 82, 85, 85, 88, 102, 103, 210, 212, 311, 369, 387, 541, 548, 570, 580, 605, 661, 663, 723, 729, 740, 743, 746, 760, 784, 788, 788, 806, 826, 850, 853, 858, 860, 1188, 1249, 1249, 1258, 1264, 1278, 1284, 1287, 1332, 1357, 1363, 1458], "ζ = 1/3*": [24, 28, 33, 35, 36, 40, 42, 48, 49, 50, 51, 53, 63, 64, 65, 82, 82, 82, 82, 104, 104, 212, 234, 314, 372, 381, 548, 549, 575, 581, 651, 661, 662, 721, 727, 742, 744, 753, 754, 783, 786, 789, 796, 838, 854, 857, 857, 863, 1218, 1235, 1258, 1261, 1278, 1288, 1293, 1299, 1311, 1370, 1373, 1390], "ζ = 1/2": [19, 26, 30, 34, 35, 37, 39, 45, 46, 50, 56, 58, 59, 59, 60, 80, 83, 86, 87, 103, 106, 207, 211, 311, 372, 386, 544, 556, 572, 585, 597, 661, 663, 717, 731, 748, 753, 753, 757, 783, 785, 787, 807, 836, 853, 855, 858, 859, 1189, 1231, 1258, 1265, 1271, 1274, 1288, 1306, 1330, 1360, 1374, 1402]}, "(0, 0, ζ)": {"ζ = 0": [0, 0, 0, 7, 37, 39, 39, 40, 46, 50, 56, 59, 60, 63, 64, 82, 85, 85, 88, 102, 103, 210, 212, 311, 369, 387, 541, 548, 570, 580, 605, 661, 663, 723, 729, 740, 743, 746, 760, 784, 788, 788, 806, 826, 850, 853, 858, 860, 1188, 1249, 1249, 1258, 1264, 1278, 1284, 1287, 1332, 1357, 1363, 1458], "ζ = 1/4*": [10, 15, 31, 34, 35, 36, 42, 50, 56, 58, 58, 59, 75, 75, 78, 79, 84, 85, 99, 103, 135, 137, 294, 297, 370, 378, 496, 529, 573, 577, 661, 663, 686, 702, 710, 748, 748, 759, 761, 782, 786, 812, 821, 822, 850, 850, 856, 860, 1212, 1241, 1269, 1272, 1278, 1283, 1284, 1313, 1326, 1369, 1376, 1410], "ζ = 1/2": [-12, 18, 30, 30, 34, 37, 37, 38, 42, 44, 50, 57, 58, 66, 68, 80, 83, 84, 85, 103, 106, 211, 247, 314, 371, 373, 543, 553, 571, 573, 662, 664, 681, 724, 729, 747, 747, 748, 756, 783, 785, 786, 787, 834, 853, 854, 858, 859, 1235, 1249, 1254, 1268, 1273, 1287, 1289, 1296, 1309, 1359, 1370, 1389]}}, "density_of_states": {"bin_width_cm-1": 100, "percent_of_modes": [31, 5, 2, 5, 0, 7, 5, 14, 11, 0, 0, 0, 12, 7, 1], "percent_imaginary": "<0.1"}, "mean_frequency_cm-1": null, "zero_point_energy_meV_per_atom": null, "vibrational_entropy_J_per_K_mol_atoms": null, "isochoric_heat_capacity_J_per_K_mol_atoms": null}, "structure": {"cell": {"a": 6.431, "c": 5.075}, "sites": [["Cs", "2d", "1/3", "2/3", 0.2758], ["Mn", "1a", 0, 0, 0], ["Rh", "1b", 0, 0, 0.5], ["H", "6i", 0.1209, 0.8791, 0.7155]], "relaxed_in": "r²SCAN", "starting_structure": "a calculated one, made by putting other elements into a structure from the Materials Project or the Crystallography Open Database and relaxing it with the learned potential PET-OMat"}, "ground_state": {"method": "r²SCAN", "program": "our DFT code", "energy_above_hull_meV_per_atom": 45, "magnetic_order": "ferrimagnetic"}, "notes_on_the_results": {"notes": ["For the interpolation, each force constant is shared among its pair's periodic images, with weights that fall as the seventh power of their distance, and the shares are then adjusted to meet Born and Huang's conditions of rotational invariance and zero stress. That leaves the modes at the superlattice's own wavevectors as they were calculated.", "There are imaginary modes at 2 of the 6 wavevectors that were calculated. The lowest calculated mode is 13i cm⁻¹ at q = (1/4, 0, 1/4). It has 41% of its kinetic energy on Cs, 32% on Rh and 26% on Mn, and moves the atoms mostly perpendicular to c. Mn moves furthest. So in r²SCAN the crystal would distort at 0 K, but that functional can invent such a mode in a magnetic metal. In our test it gave a stable ferromagnet (hcp Co) a mode of about 250i cm⁻¹ in two codes, where PBEsol has a real one at 266 cm⁻¹.", "At Γ the optical modes are at 7, 37, 39, 39, 40, 46, 50, 56, 59, 60, 63, 64, 82, 85, 85, 88, 102, 103, 210, 212, 311, 369, 387, 541, 548, 570, 580, 605, 661, 663, 723, 729, 740, 743, 746, 760, 784, 788, 788, 806, 826, 850, 853, 858, 860, 1188, 1249, 1249, 1258, 1264, 1278, 1284, 1287, 1332, 1357, 1363 and 1458 cm⁻¹.", "On the zone's boundary, where a wave doubles the cell, the lowest mode at each point is 13i cm⁻¹ at q = (1/4, 0, 1/4), 12i cm⁻¹ at q = (1/2, 0, 0), 20 cm⁻¹ at q = (0, 1/4, 1/4) and 30 cm⁻¹ at q = (1/4, 1/4, 1/4).", "The sums over the modes don't count as values, since they need every mode to be real. With every imaginary mode taken as a real one of the same size, the sums over the zone give a mean frequency of 574 cm⁻¹, a zero-point energy of 106.7 meV per atom, and at 298 K an entropy of 23.5 and a heat capacity of 14.4 J/(K·mol of atoms). The lowest gap in the spectrum runs from 315 to 369 cm⁻¹.", "It's calculated as a metal, without LO–TO splitting, so if the real crystal has a gap, the top of each band of modes may be too low.", "The dispersion's lines are in the reciprocal axes of the conventional cell, and run from Γ up to the wave that doubles the cell in which modes are counted, so each point also has the modes that are folded onto it. A point with * is interpolated, which is least sure for the lowest branches, and can make a real mode imaginary, or an imaginary one real. The moments make some equivalent directions unlike. Each line is only one of those, and its indices don't say which.", "The remaining notes are on the crystal's structure and ground state.", "In its magnetic order, a distortion strains the crystal by up to 0.4% and shifts atoms by up to 0.04 Å, which is averaged out in the structure that is given."]}, "run_times": {"this_property": ["Our DFT code, r²SCAN single point, 250 runs (spin-polarised): from 33 s (20 atoms, 128 k-points) to 21 min (40 atoms, 180 k-points) on 16 vCPUs, summing to 24 h.", "phonopy, phonon spectrum and thermal properties from given force constants (20 atoms): 3 s on 4 vCPUs (AMD EPYC).", "phonopy, phonon spectrum and thermal properties from given force constants (20 atoms): 9 s on 1 vCPU (Intel Xeon).", "phonopy, phonon density of states from given force constants (20 atoms): 3 s on 1 vCPU (Intel Xeon).", "phonopy, phonon dispersion from given force constants (20 atoms): 1 s on 1 vCPU (Intel Xeon).", "Together these used 388 vCPU-hours."]}}